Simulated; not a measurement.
{"material": "amorphous Ge₂₆As₁₇Sb₁₃Se₄₄", "nominal_atomic_percent": {"As": 17.0, "Ge": 26.0, "Sb": 13.0, "Se": 44.0}, "how_its_cells_were_made": "A learned potential (a NEP) cooled 6 melts of about 100 atoms (starting temperature 1200 K) at 0.7 K/ps, under 0.3 GPa, and another, PET-MAD, annealed them. VASP, in r²SCAN+rVV10 without spin, then relaxed each glass's atoms and volume at 0 K. The melts were cooled under a load, which was chosen to bring six trial glasses near their measured densities. So fast a quench leaves more disorder than a real glass has, and the composition may really crystallise or unmix.", "cells": 6, "density": {"method": "The volume that VASP's r²SCAN+rVV10 gave after the learned potential's quench.", "known_error": "It was about 4% under the measured density in 32 chalcogenide glasses and films.", "g_per_cm3": 4.8}, "thermal_conductivity": {"method": "Calculated by the harmonic theory of Allen and Feldman, in r²SCAN+rVV10 without spin, by our plane-wave PAW DFT code. That relaxed each cell's atoms again at its volume, to 0.003 eV/Å, and found its force constants by perturbation theory, at 300 eV and Γ. They were interpolated to 4×4×4 wavevectors, with the long-ranged forces of the Born charges. A mode's diffusivity sums its couplings to the others by the heat flux, and we gave that sum's delta function a Gaussian's standard deviation of 0.4 to 0.41 meV, which is four spacings of the lower half of the modes. The modes have Bose–Einstein statistics, and the structure is frozen at every temperature. Anharmonicity, the long free paths of sound waves, any electrons' heat and a film's interfaces are left out.", "known_error": "It usually reads low, and it failed its check on changes. For about 35 chalcogenide glasses and films at room temperature, it gave a median of about 0.75 of the measured value, and 0.6 to 1.15 for eight in ten. Most bulk selenides read about 0.7, as did Ge₂Sb₂Te₅, the best-measured film, while one laboratory's films and two Te-rich glasses mostly read high. It followed the changes among bulk Ge–Ga–Se glasses, but among like tellurides it did worse than assuming none. Other temperatures are unchecked, and many such glasses soften or crystallise below 600 K.", "numerical_tests": "In tests on about ten chalcogenide cells, another k-point moved the value at 300 K by up to 4%, and the recommended 500 eV by about 1% at most. Leaving out the Born charges' forces lowered it by 2 to 6%. VASP's force constants, with our own sum, gave 7% more in one cell. Twice the atoms moved GeSe₂'s by −1 ± 3%.", "at_300_k_w_per_m_k": 0.163, "its_standard_error_over_the_cells": 0.003, "by_cell_at_300_k_w_per_m_k": {"1": 0.16, "2": 0.16, "3": 0.155, "4": 0.175, "5": 0.166, "6": 0.163}, "thermal_diffusivity_at_300_k_mm2_per_s": 0.118, "by_temperature_w_per_m_k": {"100 K": 0.147, "150 K": 0.156, "200 K": 0.16, "250 K": 0.162, "300 K": 0.163, "400 K": 0.164, "500 K": 0.165, "600 K": 0.165}}, "minimum_thermal_conductivity": {"method": "Cahill and Pohl's formula, for comparison, with the speeds of sound from Voigt's averages of VASP's r²SCAN+rVV10 elastic constants. For those a learned potential proposed how the ions follow a strain.", "known_error": "It reads high. For about 35 chalcogenides, the value at 300 K was a median 1.3 times the measured one, and 1.1 to 2.1 for eight in ten. Such cells' Young's moduli average about 14% under the measured ones, so the speeds are probably a little low.", "longitudinal_and_transverse_speeds_km_per_s": [2.56, 1.42], "at_300_k_w_per_m_k": 0.32, "at_high_temperature_w_per_m_k": 0.32}, "thermodynamics": {"method": "Our harmonic sums over the same r²SCAN+rVV10 modes of our DFT code, at constant volume.", "known_error": "They weren't checked against measurements. They leave out anharmonicity, expansion, the glass transition and the configurational entropy.", "heat_capacity_j_per_g_k": {"100 K": 0.212, "150 K": 0.253, "200 K": 0.272, "250 K": 0.283, "300 K": 0.289, "400 K": 0.295, "500 K": 0.298, "600 K": 0.3}, "vibrational_entropy_at_300_k_j_per_k_and_mole_of_atoms": 40.6, "zero_point_energy_mev_per_atom": 26.4}, "vibrations": {"method": "Our sums over the same harmonic r²SCAN+rVV10 modes and Allen–Feldman diffusivities of our DFT code, with the cells pooled. A participation ratio is 1 where all atoms share a mode's energy equally.", "known_error": "They weren't checked against measurements. In four cells of various glasses, VASP's wavenumbers agreed within about 5 cm⁻¹ (root mean square). So small a cell describes the lowest band poorly, and overstates a localised mode's participation ratio.", "columns": ["per cent of the modes", "their mean diffusivity in mm²/s", "per cent of the conductivity at 300 K", "their mean participation ratio at Γ", "per cent of the infrared intensity at Γ, by the Born charges of every cell"], "by_wavenumber_per_cm": {"0 to 20": [1.8, 0.549, 8.8, 0.32, 0.3], "20 to 40": [7.4, 0.326, 21.5, 0.44, 1.8], "40 to 60": [9.9, 0.237, 20.9, 0.46, 2.7], "60 to 80": [11.2, 0.175, 17.3, 0.45, 4.0], "80 to 100": [10.5, 0.125, 11.5, 0.43, 4.4], "100 to 120": [8.3, 0.093, 6.7, 0.4, 4.9], "120 to 140": [5.2, 0.061, 2.7, 0.26, 5.6], "140 to 160": [3.5, 0.032, 1.0, 0.14, 6.2], "160 to 180": [4.8, 0.036, 1.5, 0.16, 9.9], "180 to 200": [8.5, 0.042, 3.0, 0.22, 12.8], "200 to 220": [6.3, 0.031, 1.6, 0.16, 9.5], "220 to 240": [5.8, 0.021, 1.0, 0.12, 9.0], "240 to 260": [6.2, 0.023, 1.1, 0.13, 11.0], "260 to 280": [5.6, 0.022, 1.0, 0.11, 9.0], "280 to 300": [4.1, 0.014, 0.5, 0.08, 7.3], "300 to 320": [1.0, 0.006, 0.0, 0.05, 1.6]}}, "dielectric_response": {"method": "Perturbation theory in r²SCAN+rVV10 by our DFT code, on one shifted k-point, with the ions' part from the harmonic modes at Γ. One soft mode can dominate that part in a cell, so these are medians over every cell.", "known_error": "These weren't checked against measurements, and defect levels in a quenched cell's gap can inflate them. In 99 chalcogenide cells the electronic constant was a median 6% above that of a method in VASP, and the static one 9%. In every cell, the program warned that the k-points may be too few for this response.", "electronic_dielectric_constant": 11.0, "static_dielectric_constant": 19.7, "mean_born_charges_e": {"As": -0.17, "Ge": 2.15, "Sb": 2.05, "Se": -1.82}}, "run_times": ["r²SCAN+rVV10 relaxation, perturbation theory with a field and Allen–Feldman sums in our DFT code, 6 runs (100 atoms): 982 to 1,147 s each on 16 vCPUs (AMD EPYC)."]}